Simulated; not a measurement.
{"material": "CoAl(110) on KBr(110) (rock salt structure)", "family": "metal films on oxides and halides", "design": {"metal": "CoAl(110)", "substrate": "KBr(110)"}, "interface": "CoAl(110) on KBr(110) (rock salt structure)", "metal_structure": "caesium chloride", "model": "A clean film on a clean face, at 0 K. It is strained to a common cell with at least six of its atoms to a layer, and never to a smaller one or a multiple of that, even where the two lattices match, so it usually meets the face at many different sites. The work of adhesion is the work to part them, or twice the metal's surface energy if that is less. The contact angle follows from it by the Young–Dupré equation.", "method": "r²SCAN+rVV10 with PAW at 450 eV, in the DFT code. The learned potential PET-MAD searched for the face's reconstruction and the film's placing, and DFT relaxed the lowest that it found, with the ceramic's lower half held and the film's outer layers rigid. There is no dipole correction. Each material's crystal and surface energy, and an insulator's band edges, were calculated once beforehand, and aren't among this design's timed runs.", "check_against_measurements": {"summary": "The work of adhesion was compared with published wetting, mostly read at second hand (Harding 1970, Ogino 1973, Li 1992, Gladkikh 2015, and others). Nearly all is of liquid drops, whose works were divided by 0.78, the median ratio of the liquids' measured tensions to the calculated surface energies. On 46 pairs, changes were 0.73 J/m² off, against 0.84 for predicting none, but changes of substrate alone were no better than predicting none, and Fe, Co and Ni on silica came out about 1 J/m² too low. So the least change is supported only for a change of metal. A single contact angle, fitted to all pairs, does better, at 0.60. Pairs that reacted in the laboratory were left out, though some are allowed here, such as Ti on MgO. The angle was not scored, and the height and the barrier are unchecked. Three pairs that were found later, on Y₂O₃ and BaTiO₃, were missed by 0.4 to 0.6 J/m², and leave those figures nearly as they are. Only 16 of the listed crystals were compared, so the rest are unchecked, as are films of Sb, Bi and compounds.", "properties": {"work of adhesion": {"bar": "missed, with an error in a change of 0.73 J/m² where at most 0.45 was allowed, and 73% of signs right where 80% were needed", "least_change_taken_as_resolved": "0.8 J/m²"}}, "failed": {"a work of adhesion's change between two substrates": "an error in a change of 0.68 J/m², against a bar of 0.45 and 0.60 for predicting no change"}}, "warnings": ["The film is perfectly ordered, and none of its elements is let gather at a face. Its contact angle is only formal."], "work_of_adhesion_J_per_m2": 0.43, "work_to_part_J_per_m2": 0.43, "work_to_part_before_sides_relax_J_per_m2": 0.53, "work_to_part_by_PET_MAD_J_per_m2": 0.14, "given_back_as_sides_relax_J_per_m2": {"film": 0.05, "ceramic": 0.05}, "contact_angle_degrees": 147, "metal_surface_energy_J_per_m2": 2.67, "ceramic_surface_energy_mean_of_both_faces_J_per_m2": 0.32, "first_layer_above_highest_ceramic_atom_angstrom": 2.64, "first_layer_to_nearest_ceramic_atom": {"Al–Br": {"least_angstrom": 3.14, "mean_angstrom": 3.67, "film_atoms": 8, "film_atoms_near_the_least": 4, "near_means_within_angstrom": 0.35}, "Al–K": {"least_angstrom": 3.23, "mean_angstrom": 3.93, "film_atoms": 8, "film_atoms_near_the_least": 3, "near_means_within_angstrom": 0.35}, "Co–Br": {"least_angstrom": 2.66, "mean_angstrom": 3.71, "film_atoms": 8, "film_atoms_near_the_least": 2, "near_means_within_angstrom": 0.35}, "Co–K": {"least_angstrom": 3.28, "mean_angstrom": 3.95, "film_atoms": 8, "film_atoms_near_the_least": 2, "near_means_within_angstrom": 0.35}}, "in_the_top_angstrom_of_a_cell_of_the_bare_face": "1 Br and 1 K", "area_angstrom2": 90.6, "film_principal_strains": [0.0045, 0.0045], "angle_as_laid_between_film_shortest_in_plane_bond_and_face_shortest_repeat_degrees": 19.5, "k_mesh": [3, 2, 1], "electron_barrier_with_HSE06_edges_eV": 2.29, "ceramic_HSE06_gap_on_its_mesh_eV": 5.69, "barrier_range_over_the_middle_atoms_eV": 0.83, "barrier_definition": "The bulk's HSE06 conduction edge, lined up on the electrostatic potential at the slab's middle atoms, less the slab's r²SCAN+rVV10 Fermi level. The range is the span of those atoms' line-ups. That span is between single sites of a thin, relaxed slab, and isn't the mean's error. In 173 test designs the innermost atoms alone moved the mean by at most about 0.25 eV.", "bulk_HSE06_and_r2SCAN_edges_seconds_on_16_CPUs": 6, "crystals": ["KBr is indexed in Fm-3m, with a = 6.537 Å, as DFT relaxed it. It started from the Crystallography Open Database's entry 9008650, which PET-MAD relaxed first.", "CoAl is indexed in Pm-3m, with a = 2.818 Å, as DFT relaxed it. It started from the Materials Project's entry mp-284, which PET-MAD relaxed first."], "structure_relaxed_by_PET_MAD": {"cell_angstrom": [[4.622, 6.537, 0.0], [-9.244, 6.537, 0.0], [0.0, 0.0, 26.984]], "elements": ["Br", "Br", "Br", "K", "K", "K", "Br", "Br", "Br", "K", "K", "K", "Br", "Br", "Br", "K", "K", "K", "Br", "Br", "Br", "K", "K", "K", "Al", "Al", "Al", "Al", "Al", "Al", "Al", "Al", "Co", "Co", "Co", "Co", "Co", "Co", "Co", "Co", "Al", "Al", "Al", "Al", "Al", "Al", "Al", "Al", "Co", "Co", "Co", "Co", "Co", "Co", "Co", "Co", "Al", "Al", "Al", "Al", "Al", "Al", "Al", "Al", "Co", "Co", "Co", "Co", "Co", "Co", "Co", "Co", "Al", "Al", "Al", "Al", "Al", "Al", "Al", "Al", "Co", "Co", "Co", "Co", "Co", "Co", "Co", "Co"], "positions_angstrom": [[-4.618, 9.803, 5.5], [0.005, 3.266, 5.5], [-4.618, 3.266, 5.5], [-4.625, 6.532, 5.529], [-4.625, 13.068, 5.529], [-0.003, 6.532, 5.529], [-2.311, 6.537, 7.754], [-6.933, 6.537, 7.754], [2.311, 6.537, 7.754], [-2.311, 9.805, 7.754], [2.311, 3.268, 7.754], [-2.311, 3.268, 7.754], [-4.644, 9.741, 10.114], [-0.028, 3.242, 10.141], [-4.632, 3.28, 10.087], [-4.674, 6.512, 10.27], [0.022, -0.032, 10.132], [-0.07, 6.504, 10.118], [-2.501, 6.635, 12.927], [-7.072, 6.286, 12.924], [2.272, 6.492, 12.184], [-2.304, 9.731, 12.29], [-6.962, 9.879, 12.443], [-2.389, 3.092, 12.421], [-4.884, 11.332, 15.455], [-2.543, 14.648, 15.507], [-7.167, 12.981, 15.351], [-4.85, 16.251, 15.478], [-9.441, 14.633, 15.452], [-7.169, 17.851, 15.509], [-11.79, 16.248, 15.527], [-9.472, 19.516, 15.499], [-4.863, 13.802, 15.602], [-7.168, 10.53, 15.627], [-7.157, 15.434, 15.624], [-9.461, 12.162, 15.605], [-9.466, 17.065, 15.597], [-11.757, 13.783, 15.443], [-11.81, 18.712, 15.444], [-14.106, 15.431, 15.598], [-3.698, 12.973, 17.48], [-6.008, 9.712, 17.514], [-6.012, 14.602, 17.51], [-8.328, 11.349, 17.512], [-8.332, 16.24, 17.513], [-10.641, 12.98, 17.482], [-10.645, 17.887, 17.478], [-12.937, 14.602, 17.479], [-6.016, 12.163, 17.526], [-3.703, 15.428, 17.553], [-8.321, 13.79, 17.527], [-6.012, 17.06, 17.552], [-10.644, 15.409, 17.528], [-8.321, 18.701, 17.531], [-12.937, 17.08, 17.528], [-10.637, 20.325, 17.529], [-4.858, 11.341, 19.492], [-2.547, 14.609, 19.492], [-7.17, 12.975, 19.492], [-4.858, 16.243, 19.492], [-9.48, 14.609, 19.492], [-7.17, 17.877, 19.492], [-11.792, 16.243, 19.492], [-9.48, 19.511, 19.492], [-4.858, 13.792, 19.492], [-7.17, 10.524, 19.492], [-7.17, 15.426, 19.492], [-9.48, 12.158, 19.492], [-9.48, 17.06, 19.492], [-11.792, 13.792, 19.492], [-11.792, 18.694, 19.492], [-14.103, 15.426, 19.492], [-3.703, 12.975, 21.484], [-6.014, 9.706, 21.484], [-6.014, 14.609, 21.484], [-8.325, 11.341, 21.484], [-8.325, 16.243, 21.484], [-10.636, 12.975, 21.484], [-10.636, 17.877, 21.484], [-12.947, 14.609, 21.484], [-6.014, 12.158, 21.484], [-3.703, 15.426, 21.484], [-8.325, 13.792, 21.484], [-6.014, 17.06, 21.484], [-10.636, 15.426, 21.484], [-8.325, 18.694, 21.484], [-12.947, 17.06, 21.484], [-10.636, 20.328, 21.484]]}, "structure_relaxed_by_DFT": {"cell_angstrom": [[4.622, 6.537, 0.0], [-9.244, 6.537, 0.0], [0.0, 0.0, 26.984]], "elements": ["Br", "Br", "Br", "K", "K", "K", "Br", "Br", "Br", "K", "K", "K", "Br", "Br", "Br", "K", "K", "K", "Br", "Br", "Br", "K", "K", "K", "Al", "Al", "Al", "Al", "Al", "Al", "Al", "Al", "Co", "Co", "Co", "Co", "Co", "Co", "Co", "Co", "Al", "Al", "Al", "Al", "Al", "Al", "Al", "Al", "Co", "Co", "Co", "Co", "Co", "Co", "Co", "Co", "Al", "Al", "Al", "Al", "Al", "Al", "Al", "Al", "Co", "Co", "Co", "Co", "Co", "Co", "Co", "Co", "Al", "Al", "Al", "Al", "Al", "Al", "Al", "Al", "Co", "Co", "Co", "Co", "Co", "Co", "Co", "Co"], "positions_angstrom": [[-4.618, 9.803, 5.5], [0.005, 3.266, 5.5], [-4.618, 3.266, 5.5], [-4.625, 6.532, 5.529], [-4.625, 13.068, 5.529], [-0.003, 6.532, 5.529], [-2.311, 6.537, 7.754], [-6.933, 6.537, 7.754], [2.311, 6.537, 7.754], [-2.311, 9.805, 7.754], [2.311, 3.268, 7.754], [-2.311, 3.268, 7.754], [-4.626, 9.737, 10.123], [-0.018, 3.241, 10.134], [-4.638, 3.285, 10.1], [-4.663, 6.514, 10.284], [0.014, -0.033, 10.127], [-0.069, 6.51, 10.135], [-2.363, 6.619, 12.87], [-7.157, 6.337, 12.874], [2.282, 6.494, 12.21], [-2.299, 9.76, 12.306], [-6.945, 9.859, 12.394], [-2.364, 3.119, 12.375], [-4.885, 11.33, 15.443], [-2.543, 14.646, 15.493], [-7.164, 12.977, 15.347], [-4.849, 16.249, 15.465], [-9.437, 14.63, 15.442], [-7.168, 17.849, 15.498], [-11.789, 16.245, 15.527], [-9.47, 19.514, 15.473], [-4.872, 13.804, 15.591], [-7.163, 10.522, 15.6], [-7.164, 15.439, 15.599], [-9.454, 12.154, 15.592], [-9.447, 17.048, 15.589], [-11.742, 13.777, 15.448], [-11.824, 18.712, 15.449], [-14.126, 15.443, 15.591], [-3.694, 12.977, 17.47], [-6.008, 9.715, 17.507], [-6.012, 14.61, 17.496], [-8.318, 11.346, 17.497], [-8.322, 16.241, 17.508], [-10.634, 12.98, 17.471], [-10.638, 17.888, 17.46], [-12.934, 14.606, 17.461], [-6.012, 12.168, 17.51], [-3.703, 15.428, 17.535], [-8.318, 13.788, 17.511], [-6.005, 17.065, 17.535], [-10.635, 15.413, 17.513], [-8.318, 18.702, 17.513], [-12.937, 17.081, 17.513], [-10.632, 20.329, 17.51], [-4.854, 11.344, 19.482], [-2.543, 14.612, 19.482], [-7.165, 12.978, 19.482], [-4.854, 16.246, 19.482], [-9.476, 14.612, 19.482], [-7.165, 17.881, 19.482], [-11.787, 16.246, 19.482], [-9.476, 19.515, 19.482], [-4.854, 13.795, 19.482], [-7.165, 10.527, 19.482], [-7.165, 15.429, 19.482], [-9.476, 12.161, 19.482], [-9.476, 17.064, 19.482], [-11.787, 13.795, 19.482], [-11.787, 18.698, 19.482], [-14.098, 15.429, 19.482], [-3.699, 12.978, 21.475], [-6.01, 9.71, 21.475], [-6.01, 14.612, 21.475], [-8.321, 11.344, 21.475], [-8.321, 16.247, 21.475], [-10.632, 12.978, 21.475], [-10.632, 17.881, 21.475], [-12.943, 14.612, 21.475], [-6.01, 12.161, 21.475], [-3.699, 15.429, 21.475], [-8.321, 13.795, 21.475], [-6.01, 17.064, 21.475], [-10.632, 15.429, 21.475], [-8.321, 18.698, 21.475], [-12.943, 17.064, 21.475], [-10.632, 20.332, 21.475]]}, "notes_on_the_results": {"warnings": ["The ceramic's top, from which the height is taken, is at its highest Br, and 0.45 Å above the bare face's. Of the atoms in its outer 1 Å, 2 of 3 Br have risen by 0.44 to 0.50 Å and 1 of 3 Br has sunk by 0.17 Å. The rest have kept their heights within 0.1 Å."]}, "run_times": ["search of a film's placings with PET-MAD (88 atoms): 76 s on 16 vCPUs (AMD EPYC).", "r²SCAN+rVV10 relaxation of a slab, 5 runs (24 to 88 atoms): 20 to 86 s each on 16 vCPUs (AMD EPYC).", "r²SCAN+rVV10 levels of a slab (88 atoms): 36 s on 16 vCPUs (AMD EPYC)."]}